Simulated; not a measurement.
{"formula": "Cs3AgSe", "space_group": "P2_1/m", "property": "spin–orbit splittings at the band edges", "method": {"name": "r²SCAN with spin–orbit coupling", "program": "dft", "known_error": "In our tests on 11 semiconductors with no atom heavier than tellurium, r²SCAN's split-off energies were typically 5% under the measured ones (in Carrier and Wei, arXiv:cond-mat/0403409), while its gaps are usually too narrow, and its spin splittings have had only one test against measurement (Sakano et al., arXiv:1205.3005)."}, "notes": ["The bands, and so the gap, were made self-consistent with spin–orbit coupling, with no atom moved.", "The crystal has an inversion, which with time reversal keeps every level twofold, so no band's spins are split.", "Coordinates of k are in the reciprocal axes of the conventional cell.", "The remaining notes are on the crystal's structure and ground state.", "r²SCAN+rVV10 puts Cu's and Ag's filled d levels too high, so such a compound's gap is typically 0.6 to 1.1 eV too narrow, and can close."], "caution": "The crystal's structure or ground state is in some doubt; see the notes after the results.", "structure": {"cell": {"a": 9.274, "b": 5.303, "c": 9.526, "beta": 115.32}, "sites": [["Cs", "2e", 0.0671, 0.25, 0.1911], ["Cs", "2e", 0.3307, 0.25, 0.9242], ["Cs", "2e", 0.6185, 0.25, 0.4205], ["Ag", "2e", 0.0331, 0.25, 0.5379], ["Se", "2e", 0.6702, 0.25, 0.8258]], "relaxed_in": "r²SCAN+rVV10", "starting_structure": "a calculated one from the Alexandria database"}, "values": {"r²SCAN_gap_without_the_coupling_eV": 0.12, "r²SCAN_gap_with_the_coupling_eV": 0.12, "valence_top_at": "Γ", "conduction_bottom_at": "zone-boundary point k = (0.5, 0, −0.5)", "valence_spin_splitting_meV": 0, "valence_spin_splitting_coefficient_α_eV_Å": 0, "conduction_spin_splitting_meV": 0, "conduction_spin_splitting_coefficient_α_eV_Å": 0}, "ground_state": {"method": "r²SCAN+rVV10", "program": "dft", "energy_above_hull_meV_per_atom": 51, "magnetic_order": "none"}, "notes_on_the_results": {"notes": ["Without the coupling, neither edge is a threefold level that lies clear of the other bands, so no split-off energy is given.", "The remaining notes are on the crystal's structure and ground state.", "The crystal's relaxation moved far from the starting structure."]}, "run_times": {"this_property": ["r²SCAN single point, 2 runs (10 atoms): 14 s (24 k-points) and 31 s (96 k-points) on 4 vCPUs (Intel Xeon).", "r²SCAN single point with band energies (10 atoms, 54 k-points, bands at 114 k-points): 15 s on 16 vCPUs (Intel Xeon).", "r²SCAN single point with band energies, 2 runs (10 atoms, 54 k-points): 7 s (bands at 10 k-points) and 29 s (bands at 20 k-points) on 4 vCPUs.", "r²SCAN+SOC single point with band energies (10 atoms, 45 k-points, with a search for the band edges over many further k-points): 23 s on 16 vCPUs (Intel Xeon).", "Together these used 16 vCPU-minutes."]}}